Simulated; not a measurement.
{"material": "Cu(111) on Ta-ended Ta₂N(10−11) (ε-Fe₂N structure)", "family": "metal films on conducting carbides and nitrides", "design": {"metal": "Cu(111)", "substrate": "Ta2N(10-11):Ta"}, "interface": "Cu(111) on Ta-ended Ta₂N(10−11) (ε-Fe₂N structure)", "metal_structure": "fcc", "model": "A clean film on a clean face, at 0 K. It is strained to a common cell with at least six of its atoms to a layer, and never to a smaller one or a multiple of that, even where the two lattices match, so it usually meets the face at many different sites. The work of adhesion is the work to part them, or twice the metal's surface energy if that is less. The contact angle follows from it by the Young–Dupré equation.", "method": "r²SCAN+rVV10 with PAW at 450 eV, in the DFT code. The learned potential PET-MAD searched for the face's reconstruction and the film's placing, and DFT relaxed the lowest that it found, with the ceramic's lower half held and the film's outer layers rigid. There is no dipole correction. Each material's crystal and surface energy, and an insulator's band edges, were calculated once beforehand, and aren't among this design's timed runs.", "check_against_measurements": {"summary": "The work of adhesion was compared with published wetting, mostly read at second hand (Samsonov 1980, Xiao 1996, Nicholas 1998, Frage 2002, and others). Nearly all is of liquid drops, whose works were divided by 0.78, the median ratio of the liquids' measured tensions to the calculated surface energies. Only six pairs on these crystals were scored, too few for a verdict. Changes between Ag, Cu, Co and Ni on TiN were 0.89 J/m² off, against 1.68 for predicting none. The one change of substrate was 2.7 J/m² off, against a single doubtful angle for Co on ZrN, so the least change is supported only for a change of metal. On TiN and TiC, Ag, Cu, Co and Sn came out 0.5 to 1.2 J/m² too high. Pairs that reacted in the laboratory or were disputed were left out, though some are allowed here, such as Co on TiC. The angle was not scored, and the height is unchecked. Those six are all on the rock salt structure. Two that were found later, Cu on Mo₂C and Ag on Ti₂SnC, were missed by 0.1 and 0.2 J/m². The second was calculated to wet fully, so its value is just twice silver's surface energy. The other structures are unchecked, as are films of Sb, Bi and compounds.", "properties": {"work of adhesion": {"bar": "missed, with an error in a change of 1.30 J/m² where at most 0.45 was allowed, on 4 independent changes where 8 were needed", "least_change_taken_as_resolved": "1.5 J/m²"}}}, "known_limit": "The work to part is the strained film's, while the metal's surface energy is the unstrained one. The contact angle, the cap on the work of adhesion and any interface energy therefore mix the two, and may be biased where the strain changes the film's area by over 5%, as it does in this cell. The size of that bias wasn't calculated.", "warnings": ["This face's ending names its highest atoms, or an ionic crystal's highest cation, which needn't make up its whole outer plane."], "work_of_adhesion_J_per_m2": 3.71, "work_to_part_J_per_m2": 3.81, "work_to_part_before_sides_relax_J_per_m2": 4.43, "work_to_part_by_PET_MAD_J_per_m2": 3.16, "given_back_as_sides_relax_J_per_m2": {"film": 0.46, "ceramic": 0.17}, "contact_angle_degrees": 0, "metal_surface_energy_J_per_m2": 1.85, "ceramic_surface_energy_mean_of_both_faces_J_per_m2": 3.28, "first_layer_above_highest_ceramic_atom_angstrom": 1.7, "first_layer_to_nearest_ceramic_atom": {"Cu–Ta": {"least_angstrom": 2.36, "mean_angstrom": 2.65, "film_atoms": 12, "film_atoms_near_the_least": 8, "near_means_within_angstrom": 0.35}, "Cu–N": {"least_angstrom": 2.86, "mean_angstrom": 3.59, "film_atoms": 12, "film_atoms_near_the_least": 2, "near_means_within_angstrom": 0.35}}, "in_the_top_angstrom_of_a_cell_of_the_bare_face": "3 Ta", "area_angstrom2": 70.9, "film_principal_strains": [0.0483, 0.0267], "angle_as_laid_between_film_shortest_in_plane_bond_and_face_shortest_repeat_degrees": 0.0, "k_mesh": [5, 2, 1], "crystals": ["Ta₂N is indexed in P-31m, with a = 5.279 Å, c = 4.921 Å, as DFT relaxed it. It started from the Materials Project's entry mp-1079438, which PET-MAD relaxed first."], "structure_relaxed_by_PET_MAD": {"cell_angstrom": [[1.931, -4.913, 0.0], [12.503, 4.913, 0.0], [0.0, 0.0, 27.988]], "elements": ["Ta", "Ta", "Ta", "Ta", "Ta", "Ta", "N", "N", "Ta", "Ta", "N", "N", "Ta", "Ta", "N", "N", "Ta", "Ta", "Ta", "Ta", "Ta", "Ta", "Ta", "Ta", "N", "N", "Ta", "Ta", "N", "N", "Ta", "Ta", "N", "N", "Ta", "Ta", "Ta", "Ta", "Ta", "Ta", "Ta", "Ta", "N", "N", "Ta", "Ta", "N", "N", "Ta", "Ta", "N", "N", "Ta", "Ta", "Cu", "Cu", "Cu", "Cu", "Cu", "Cu", "Cu", "Cu", "Cu", "Cu", "Cu", "Cu", "Cu", "Cu", "Cu", "Cu", "Cu", "Cu", "Cu", "Cu", "Cu", "Cu", "Cu", "Cu", "Cu", "Cu", "Cu", "Cu", "Cu", "Cu", "Cu", "Cu", "Cu", "Cu", "Cu", "Cu", "Cu", "Cu", "Cu", "Cu", "Cu", "Cu", "Cu", "Cu", "Cu", "Cu", "Cu", "Cu"], "positions_angstrom": [[12.206, 3.382, 14.529], [6.983, -1.702, 14.547], [9.581, 2.71, 14.14], [4.326, -2.15, 14.121], [7.34, 1.017, 13.89], [2.084, -3.835, 13.726], [9.412, 0.845, 13.305], [2.212, 0.867, 13.33], [11.555, 0.703, 13.226], [4.307, 0.729, 13.124], [13.004, 2.259, 12.897], [5.807, 2.219, 12.862], [9.146, -1.078, 12.63], [1.935, -1.058, 12.598], [11.278, -1.216, 12.247], [4.077, -1.208, 12.23], [11.501, 3.523, 11.924], [6.233, -1.365, 11.919], [9.149, 1.73, 11.376], [3.876, -3.161, 11.359], [13.475, 1.514, 10.921], [6.287, 1.505, 10.926], [11.113, -0.348, 10.282], [3.9, -0.349, 10.266], [11.331, 4.453, 9.996], [6.046, -0.46, 9.996], [8.183, -0.565, 9.728], [0.966, -0.565, 9.728], [9.654, 0.958, 9.438], [2.437, 0.958, 9.438], [11.115, 2.492, 9.107], [5.829, -2.422, 9.107], [13.24, 2.412, 8.883], [7.955, -2.501, 8.883], [8.162, 2.275, 8.646], [2.876, -2.638, 8.646], [13.099, 0.456, 8.083], [5.882, 0.456, 8.083], [9.98, 0.173, 7.452], [2.764, 0.173, 7.452], [13.033, 3.26, 6.89], [7.748, -1.654, 6.89], [9.882, -1.759, 6.614], [2.665, -1.759, 6.614], [10.087, 3.144, 6.505], [4.801, -1.769, 6.505], [13.572, -0.297, 6.042], [6.356, -0.297, 6.042], [7.845, 1.229, 5.957], [2.559, -3.684, 5.957], [9.898, 1.328, 5.5], [4.612, -3.585, 5.5], [11.942, 1.009, 5.64], [4.726, 1.009, 5.64], [8.667, 1.763, 16.409], [9.572, -0.872, 15.631], [11.214, 1.346, 16.172], [12.962, 3.292, 16.802], [12.129, -1.074, 16.41], [13.737, 0.821, 16.232], [15.317, 2.834, 16.235], [17.271, 4.907, 15.859], [16.28, 0.415, 16.178], [17.961, 2.374, 16.483], [7.259, -0.221, 16.551], [8.133, -2.868, 16.484], [7.317, 1.156, 18.519], [8.253, -1.351, 18.447], [9.84, 0.656, 18.304], [11.336, 2.737, 18.439], [10.777, -1.703, 18.412], [12.389, 0.373, 18.397], [14.1, 2.301, 18.518], [15.615, 4.412, 18.234], [14.982, -0.019, 18.47], [16.578, 1.933, 18.406], [18.168, 3.999, 18.379], [19.161, 1.473, 18.418], [5.866, 0.57, 20.432], [6.831, -1.887, 20.432], [8.432, 0.16, 20.432], [10.033, 2.207, 20.432], [9.398, -2.296, 20.432], [10.999, -0.249, 20.432], [12.6, 1.798, 20.432], [14.201, 3.845, 20.432], [13.565, -0.659, 20.432], [15.166, 1.389, 20.432], [16.767, 3.436, 20.432], [17.733, 0.979, 20.432], [8.644, 1.662, 22.488], [9.609, -0.795, 22.488], [11.21, 1.252, 22.488], [12.812, 3.299, 22.488], [12.176, -1.204, 22.488], [13.777, 0.843, 22.488], [15.378, 2.89, 22.488], [16.979, 4.937, 22.488], [16.343, 0.433, 22.488], [17.944, 2.48, 22.488], [7.043, -0.386, 22.488], [8.008, -2.842, 22.488]]}, "structure_relaxed_by_DFT": {"cell_angstrom": [[1.931, -4.913, 0.0], [12.503, 4.913, 0.0], [0.0, 0.0, 27.988]], "elements": ["Ta", "Ta", "Ta", "Ta", "Ta", "Ta", "N", "N", "Ta", "Ta", "N", "N", "Ta", "Ta", "N", "N", "Ta", "Ta", "Ta", "Ta", "Ta", "Ta", "Ta", "Ta", "N", "N", "Ta", "Ta", "N", "N", "Ta", "Ta", "N", "N", "Ta", "Ta", "Ta", "Ta", "Ta", "Ta", "Ta", "Ta", "N", "N", "Ta", "Ta", "N", "N", "Ta", "Ta", "N", "N", "Ta", "Ta", "Cu", "Cu", "Cu", "Cu", "Cu", "Cu", "Cu", "Cu", "Cu", "Cu", "Cu", "Cu", "Cu", "Cu", "Cu", "Cu", "Cu", "Cu", "Cu", "Cu", "Cu", "Cu", "Cu", "Cu", "Cu", "Cu", "Cu", "Cu", "Cu", "Cu", "Cu", "Cu", "Cu", "Cu", "Cu", "Cu", "Cu", "Cu", "Cu", "Cu", "Cu", "Cu", "Cu", "Cu", "Cu", "Cu", "Cu", "Cu"], "positions_angstrom": [[12.207, 3.412, 14.496], [7.046, -1.742, 14.533], [9.594, 2.707, 14.114], [4.358, -2.103, 14.086], [7.336, 1.004, 13.871], [2.093, -3.801, 13.7], [9.385, 0.84, 13.274], [2.192, 0.891, 13.303], [11.552, 0.709, 13.201], [4.286, 0.754, 13.07], [12.989, 2.268, 12.88], [5.803, 2.216, 12.825], [9.145, -1.082, 12.558], [1.926, -1.048, 12.533], [11.273, -1.214, 12.234], [4.071, -1.193, 12.199], [11.495, 3.557, 11.916], [6.235, -1.325, 11.906], [9.166, 1.73, 11.365], [3.894, -3.148, 11.34], [13.462, 1.52, 10.91], [6.285, 1.513, 10.902], [11.105, -0.357, 10.259], [3.9, -0.342, 10.237], [11.331, 4.453, 9.996], [6.046, -0.46, 9.996], [8.183, -0.565, 9.728], [0.966, -0.565, 9.728], [9.654, 0.958, 9.438], [2.437, 0.958, 9.438], [11.115, 2.492, 9.107], [5.829, -2.422, 9.107], [13.24, 2.412, 8.883], [7.955, -2.501, 8.883], [8.162, 2.275, 8.646], [2.876, -2.638, 8.646], [13.099, 0.456, 8.083], [5.882, 0.456, 8.083], [9.98, 0.173, 7.452], [2.764, 0.173, 7.452], [13.033, 3.26, 6.89], [7.748, -1.654, 6.89], [9.882, -1.759, 6.614], [2.665, -1.759, 6.614], [10.087, 3.144, 6.505], [4.801, -1.769, 6.505], [13.572, -0.297, 6.042], [6.356, -0.297, 6.042], [7.845, 1.229, 5.957], [2.559, -3.684, 5.957], [9.898, 1.328, 5.5], [4.612, -3.585, 5.5], [11.942, 1.009, 5.64], [4.726, 1.009, 5.64], [8.715, 1.744, 16.343], [9.643, -0.804, 15.705], [11.253, 1.349, 16.078], [13.031, 3.247, 16.704], [12.167, -1.047, 16.333], [13.832, 0.813, 16.198], [15.391, 2.814, 16.221], [17.28, 4.964, 15.788], [16.371, 0.4, 16.108], [17.981, 2.405, 16.423], [7.264, -0.211, 16.471], [8.209, -2.861, 16.419], [7.342, 1.154, 18.431], [8.285, -1.339, 18.338], [9.876, 0.667, 18.221], [11.375, 2.765, 18.33], [10.798, -1.698, 18.309], [12.414, 0.39, 18.296], [14.131, 2.287, 18.433], [15.65, 4.398, 18.176], [15.004, -0.043, 18.355], [16.608, 1.913, 18.325], [18.202, 4.008, 18.286], [19.196, 1.477, 18.31], [5.893, 0.571, 20.311], [6.858, -1.885, 20.311], [8.46, 0.162, 20.311], [10.06, 2.209, 20.311], [9.425, -2.295, 20.311], [11.026, -0.248, 20.311], [12.627, 1.8, 20.311], [14.228, 3.847, 20.311], [13.592, -0.657, 20.311], [15.193, 1.39, 20.311], [16.794, 3.437, 20.311], [17.76, 0.981, 20.311], [8.671, 1.663, 22.367], [9.637, -0.793, 22.367], [11.238, 1.254, 22.367], [12.839, 3.301, 22.367], [12.203, -1.203, 22.367], [13.804, 0.844, 22.367], [15.405, 2.892, 22.367], [17.006, 4.939, 22.367], [16.371, 0.435, 22.367], [17.972, 2.482, 22.367], [7.07, -0.384, 22.367], [8.036, -2.841, 22.367]]}, "work_of_adhesion_is_capped": "The calculated work to part is larger than the metal's own work of cohesion, so the work of adhesion is the latter. The work to part is the interface's, and a margin of under about 0.1 J/m² doesn't settle which would break first.", "run_times": ["search of a film's placings with PET-MAD (102 atoms): 87 s on 16 vCPUs (AMD EPYC).", "r²SCAN+rVV10 relaxation of a slab, 5 runs (48 to 102 atoms): 49 to 1,404 s each on 16 vCPUs (AMD EPYC, Intel Xeon)."]}